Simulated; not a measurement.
{"formula": "Ag15Al4Sn", "space_group": "P4/mmm", "property": "optical response and colour of a metal", "method": {"name": "r²SCAN", "program": "dft", "known_error": "In our tests on 21 metals, its reflectance near 633 nm missed the measured one by 4 percentage points in the median, but by 19 to 28 in copper, TiN and AuAl₂, and in an earlier test by 38 in VN."}, "notes": ["The spectrum is that of independent particles, without local fields or spin–orbit coupling. The free electrons' damping isn't calculated, but taken as 0.1 eV. The transitions between bands are smeared by 0.1 eV, and their lifetimes, which would smooth peaks and dips, are left out.", "A reflectance is a flat surface's at normal incidence, and the colour is that of its mirror reflection in daylight. They and ε are means over polarisations. The film is free-standing and has that mean ε, and the sunlight is AM1.5G. The sphere is far smaller than the wavelength, and a value for a range is a mean over photon energy.", "r²SCAN puts the filled d bands of Ag too high, so any transitions from them begin too low, in a true metal by some tenths of an eV.", "The lowest plasmon is taken as the first energy at which ε₁ rises through zero with an ε₂ under 2, or under 5 if that zero is sharp.", "The remaining notes are on the crystal's structure and ground state.", "r²SCAN puts grey tin, the reference for Sn, about 0.1 eV per atom too far below white tin, the metal (against the real difference in Mehl et al., arXiv:2010.07168). So a metal's formation energy can be about 0.1 eV too high for each Sn atom, as our fit to measured intermetallics also finds, with a wide scatter. That changes its energy above the hull only where elemental Sn is a competing phase."], "structure": {"cell": {"a": 4.112, "c": 20.241}, "sites": [["Ag", "1a", 0, 0, 0], ["Ag", "2e", 0, 0.5, 0.5], ["Ag", "2g", 0, 0, 0.2068], ["Ag", "2g", 0, 0, 0.4022], ["Ag", "4i", 0, 0.5, 0.1091], ["Ag", "4i", 0, 0.5, 0.3047], ["Al", "2h", 0.5, 0.5, 0.206], ["Al", "2h", 0.5, 0.5, 0.4025], ["Sn", "1c", 0.5, 0.5, 0]], "relaxed_in": "r²SCAN", "starting_structure": "a calculated one from the Alexandria database"}, "values": {"unscreened_plasma_energy_of_free_electrons_eV": 7.33, "least_unscreened_plasma_energy_over_polarisations_eV": 6.69, "polarisation_of_plasmon_and_onset": "across c", "lowest_plasmon_eV": null, "interband_onset_eV": null, "reflectance_percent": {"450 nm": 60, "550 nm": 78, "633 nm": 81, "650 nm": 80}, "permittivity_at_633_nm": {"ε1": -18, "ε2": 10}, "interband_ε2": {"0.5 eV": 56, "0.75 eV": 32, "1 eV": 19, "1.25 eV": 15, "1.5 eV": 10, "2 eV": 8.9, "3 eV": 7.4, "5 eV": 4.4}, "plasmonic_quality_−ε1/ε2_at_633_nm": 1.7, "colour_CIELAB": {"L*": 91, "a*": -2, "b*": 13, "C*": 13}, "sunlight_absorbed_by_an_opaque_piece_percent": 19, "daylight_through_a_10_nm_film_percent": 37, "width_of_hyperbolic_range_eV": 0.0, "absorption_of_a_small_sphere_in_water_um2_per_um3": {"400 to 700 nm": 23, "700 to 1350 nm": 2.0}, "mean_interband_ε2_from_800_to_2500_nm": 24}, "ground_state": {"method": "r²SCAN", "program": "dft", "energy_above_hull_meV_per_atom": 56, "magnetic_order": "none"}, "notes_on_the_results": {"notes": ["The free electrons' plasma energy is 7.33 eV (7.6 across c and 6.7 along c). The plasmon is given for light polarised across c, where the crystal conducts best. That polarisation's ε₁ first rises through zero at 8.73 eV, but with an ε₂ of 2.2 that is too damped to count as a plasmon. With such a loss a zero counts only if its width is under a fifth of its energy, and this one's width is more than that energy. That polarisation has no plasmon up to 22 eV.", "Up to 8 eV, the mean ε₂ of the transitions between bands has a local peak of 7.4 at 3.0 eV. For light polarised across c, the ε₂ of the transitions between bands is already over 1 at 0.3 eV, the lowest energy that is looked at, so no onset is given.", "At 633 nm, depending on the polarisation, it reflects 80% across c and 82% along c, a contrast of 2 points.", "The absorption of a small sphere of it in water has no strong, clear peak between 0.5 and 5 eV, but rises to 98 μm² per μm³ by 5 eV. The sphere's plasmon needs ε₁ near −3.5 and a small ε₂."]}, "run_times": {"this_property": ["r²SCAN single point with independent-particle optics (20 atoms, 256 k-points, 128-point k-mesh for the optics, 262 bands, k·p interpolation between the k-points): 3.0 min on 16 vCPUs (Intel Xeon)."]}}